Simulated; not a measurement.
{"formula": "CaZnSi3O8", "space_group": "P-1", "property": "electric field gradients and quadrupole couplings", "method": {"name": "r²SCAN", "program": "dft", "known_error": "In our tests on 74 crystals, 83 quadrupole couplings of various elements lay typically 10% from the measured ones, and within 25% four times in five, though small ones can be far off."}, "notes": ["The gradients are for atoms at rest. Vzz is the tensor's principal value of largest size. A coupling is the size of eQVzz/h, for the isotope's tabulated quadrupole moment Q (Stone, IAEA, INDC(NDS)-0833, 2021). A site's number counts its element's sites in the structure's order.", "The remaining notes are on the crystal's structure and ground state.", "The gap in r²SCAN is typically 20 to 30% too narrow, by our tests."], "caution": "Some of these results are doubtful; see the notes after them.", "values": {"sites": {"Ca": {"Vzz_1e21_V_per_m2": 4.1, "asymmetry": 0.81, "isotope": "43Ca", "quadrupole_coupling_size_MHz": 4.04, "highest_NQR_line_MHz": 0.805}, "Zn": {"Vzz_1e21_V_per_m2": 5.42, "asymmetry": 0.86, "Vzz_axis": "at 88° to its shortest bond (to O)", "isotope": "67Zn", "quadrupole_coupling_size_MHz": 16.0, "highest_NQR_line_MHz": 4.33}, "Si1": {"Vzz_1e21_V_per_m2": -1.95, "asymmetry": 0.8}, "Si2": {"Vzz_1e21_V_per_m2": -2.62, "asymmetry": 0.47}, "Si3": {"Vzz_1e21_V_per_m2": -3.62, "asymmetry": 0.88}, "O1": {"Vzz_1e21_V_per_m2": 4.83, "asymmetry": 0.57, "isotope": "17O", "quadrupole_coupling_size_MHz": 2.99, "highest_NQR_line_MHz": 0.85}, "O2": {"Vzz_1e21_V_per_m2": 5.46, "asymmetry": 0.92, "isotope": "17O", "quadrupole_coupling_size_MHz": 3.38, "highest_NQR_line_MHz": 0.906}, "O3": {"Vzz_1e21_V_per_m2": 8.63, "asymmetry": 0.28, "isotope": "17O", "quadrupole_coupling_size_MHz": 5.34, "highest_NQR_line_MHz": 1.58}, "O4": {"Vzz_1e21_V_per_m2": -5.97, "asymmetry": 0.84, "isotope": "17O", "quadrupole_coupling_size_MHz": 3.69, "highest_NQR_line_MHz": 1.0}, "O5": {"Vzz_1e21_V_per_m2": 9.39, "asymmetry": 0.05, "isotope": "17O", "quadrupole_coupling_size_MHz": 5.81, "highest_NQR_line_MHz": 1.74}, "O6": {"Vzz_1e21_V_per_m2": 7.01, "asymmetry": 0.66, "isotope": "17O", "quadrupole_coupling_size_MHz": 4.34, "highest_NQR_line_MHz": 1.21}, "O7": {"Vzz_1e21_V_per_m2": 5.35, "asymmetry": 0.86, "isotope": "17O", "quadrupole_coupling_size_MHz": 3.31, "highest_NQR_line_MHz": 0.896}, "O8": {"Vzz_1e21_V_per_m2": 8.9, "asymmetry": 0.26, "isotope": "17O", "quadrupole_coupling_size_MHz": 5.51, "highest_NQR_line_MHz": 1.63}}}, "structure": {"cell": {"a": 7.214, "b": 8.117, "c": 7.963, "alpha": 53.88, "beta": 73.66, "gamma": 63.74}, "sites": [["Ca", "2i", 0.1484, 0.2241, 0.0454], ["Zn", "2i", 0.2057, 0.6754, 0.6367], ["Si", "2i", 0.2483, 0.3336, 0.3399], ["Si", "2i", 0.3084, 0.9181, 0.7771], ["Si", "2i", 0.3687, 0.7246, 0.2213], ["O", "2i", 0.0492, 0.4038, 0.2271], ["O", "2i", 0.175, 0.791, 0.8045], ["O", "2i", 0.2315, 0.1714, 0.589], ["O", "2i", 0.2656, 0.8446, 0.3468], ["O", "2i", 0.2738, 0.5418, 0.2985], ["O", "2i", 0.2826, 0.9293, 0.9825], ["O", "2i", 0.3845, 0.3696, 0.7913], ["O", "2i", 0.4448, 0.2026, 0.2489]], "relaxed_in": "r²SCAN", "starting_structure": "a measured one from the Crystallography Open Database"}, "ground_state": {"method": "r²SCAN", "program": "dft", "energy_above_hull_meV_per_atom": 4, "magnetic_order": "none"}, "notes_on_the_results": {"notes": ["Where the asymmetry is near 1, Vzz's sign and axis say little.", "The remaining notes are on the crystal's structure and ground state.", "The crystal's relaxation began in space group P-1 with 52 atoms in the primitive cell, and ended within 0.03 Å of a smaller cell in that group."]}, "run_times": {"this_property": ["r²SCAN single point with electric field gradients (26 atoms, 5×5×5 k-mesh): 10 s on 16 vCPUs (AMD EPYC)."]}}